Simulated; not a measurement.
{"formula": "Mg2GeO4", "space_group": "Imma", "property": "point defect", "of": {"defect": "Cl on O's site", "site": ["O", "8i", 0.2221, 0.25, 0.0007]}, "method": {"name": "HSE06 supercell at one k-point, with the atoms held where r²SCAN left them after a search in PBEsol, and corrected for its size", "program": "VASP 6.6.1, with our DFT code for the band gap and the permittivities, and pydefect 0.10.1 for the correction"}, "notes": ["Only the nearest neighbours are listed, so longer bonds may be left out.", "The remaining notes are on the crystal's structure and ground state.", "The gap in r²SCAN is typically 20 to 30% too narrow, by our tests."], "caution": "Some of these results are doubtful; see the notes after them.", "values": {"host_band_gap_eV": 4.93, "stable_charges": null, "transition_levels": [{"charges": "+1/-1", "above_valence_band_eV": null, "below_conduction_band_eV": null}]}, "structure": {"cell": {"a": 5.891, "b": 5.871, "c": 8.355}, "sites": [["Mg", "4c", 0.25, 0.25, 0.25], ["Mg", "4e", 0, 0.25, 0.6396], ["Ge", "4a", 0, 0, 0], ["O", "8h", 0, 0.0141, 0.2208], ["O", "8i", 0.2221, 0.25, 0.0007]], "relaxed_in": "r²SCAN", "starting_structure": "a guess, made by putting other elements into another crystal's structure, and relaxing or resizing it with learned potentials"}, "ground_state": {"method": "r²SCAN", "program": "our DFT code", "energy_above_hull_meV_per_atom": 52, "magnetic_order": "none"}, "notes_on_the_results": {"notes": ["Charges from +1 to −1 were calculated, in a supercell of 84 atoms whose images lie 10.2 Å apart. There, at one mean-value k-point, away from Γ, VASP relaxed 13 defect structures with PBEsol, and then, with r²SCAN, the best at each charge that the defect held. A relaxation stops, often at its first step in the second functional, once it is predicted to gain under 4 meV more in the first or 8 meV in the second, and that gain is counted. One that runs out of steps may have up to 50 meV left. The size correction (after Kumagai and Oba) uses a static permittivity of 7.1 to 12.8 by axis. Of two sites it is on the one that is lowest at a charge of +1, by 0.38 eV in PBEsol. Its other charges were started only there, and on another site its levels may differ.", "VASP then ran HSE06 on three of the defect's structures and on the perfect cell, with the atoms held. Those are the states that were stable in r²SCAN or might become so, and the hybrid hasn't tested any other charge. The valence-band top is the perfect cell's highest level, moved by r²SCAN's step from its k-point to the true top, and the gap of 4.9 eV is HSE06's by our DFT code.", "As the Fermi level rises through the gap, the defect's charge seems to go from +1 to −1. (+1/−1) isn't settled: at a charge of 0, the study in r²SCAN, with self-interaction taken out, traps its electron, and the hybrid binds it less than that study does, and by under 0.6 eV if at all, on a structure from that study. Whatever that state's energy, the charges +1 and −1 cross 4.86 eV above the valence-band top and 0.07 eV below the conduction-band bottom, so the donor level is at least that deep. The charge of −1 may not be stable at all, since the state at a charge of 0 may lie lower.", "Counting from the valence-band top, the study from r²SCAN's energies, in the same gap, has (+1/0) at 4.35 eV. That study's energy at a charge of 0 isn't plain r²SCAN's, whose self-interaction tends to spread a carrier. The trapped electron's energy is taken from its orbital, as calculated in the same structure without that carrier. Not all of that study's levels are settled.", "At a charge of +1, it has 2 Mg at 2.39 to 2.46 Å, 2 Ge at 2.43 to 2.48 Å and 1 O at 2.90 Å, where O had 2 Ge at 1.97 Å and 2 Mg at 2.01 to 2.09 Å, and lies 0.5 Å off the site, and one Mg atom has moved 0.9 Å away from the defect's site. At a charge of −1, it has 2 Mg at 2.39 to 2.46 Å, 2 Ge at 2.59 to 2.71 Å and 3 O at 2.75 to 2.89 Å, where O had 2 Ge at 1.97 Å, 2 Mg at 2.01 to 2.09 Å and 1 O at 2.94 Å, and lies 0.7 Å off the site, and one O atom has moved 1.0 Å away from the defect's site.", "With self-interaction taken out, the study in r²SCAN traps an electron 0.58 eV from the conduction-band bottom, at a charge of 0. Methods can differ by half an eV or more on such a carrier, even on one structure.", "These further numbers aren't settled. A state at a charge of 0 isn't counted, since a carrier is bound less than in r²SCAN with its self-interaction taken out. If it is counted, then by HSE06's own states, at +1, 0 and −1, (+1/0) lies 0.18 eV inside the conduction band.", "No starting structure put a second electron into the first one's distortion, so a state with two may lie lower than any here, which would deepen its level or add one.", "HSE06 often makes so wide a gap too narrow, by a few tenths of an eV or, in the widest, by over 2 eV, so levels may lie further from one edge or both than is given, and one just inside the true gap may be missed.", "The remaining notes are on the crystal's structure and ground state.", "The crystal lies 52 meV per atom above another structure of this formula, a measured one (COD 9010486) in space group Fd-3m."], "on_the_method": {"known_error": "Twenty donors' levels were 0.13 eV from measured ones on average, but the eight deeper than 0.1 eV were 0.3 off and the worst 1.2."}}, "run_times": {"this_property": ["Our DFT code, r²SCAN single point (14 atoms, 72 k-points): 4 s on 4 vCPUs (AMD EPYC).", "Our DFT code, HSE06 single point with band energies (14 atoms, 48 k-points, bands at 2 k-points): 36 s on 16 vCPUs (AMD EPYC).", "Our DFT code, r²SCAN single point with band energies (14 atoms, 5×5×5 k-mesh, bands at 4 k-points): 5 s on 4 vCPUs (AMD EPYC).", "Our DFT code, r²SCAN DFPT Γ-point phonons, permittivity and Born charges with their ground state (14 atoms, 72 k-points, further k-points of its own for the field's response): 20 s on 16 vCPUs (AMD EPYC).", "pydefect, finite-size charge corrections, 18 runs: 2 to 3 s each on 4 vCPUs, summing to 39 s.", "Its runs, timed or not, include those on the perfect crystal, and the semilocal search for the defect's structures."]}}